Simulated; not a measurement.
{"formula": "C15H12CuIN2O", "space_group": "P-1", "property": "relaxed structure and formation energy", "method": {"name": "r²SCAN+rVV10", "program": "dft", "known_error": "On molecular and organic crystals with hydrogen in our tests, none with a Hubbard U, it put 14 formation energies 0.1 eV per atom below their measured enthalpies, and made volumes 5% too small, on average. Its competing phases and elements may have used any of our builds. Put on one zero, their energies agreed within 0.13 meV per atom in nine of ten, but about one magnetic run in fifty ended in another state."}, "notes": ["The values with spin–orbit coupling rest on a further run, with no atom moved. All the others leave it out.", "The hull is built from a list of measured and predicted phases of these elements, in the same method. Most of those were relaxed by a learned potential and then loosely by DFT, which in a few left the potential's cell as it was.", "In our tests the cohesive energies of 22 transition metals missed by 0.4 eV per atom on average, and a compound carries its elements' errors in proportion.", "The formation energy leaves out zero-point energy, which matters with so much hydrogen.", "The cohesive energy is relative to free atoms, and not to free molecules.", "An organic compound can lie far above the hull and still keep, since its bonds change only over high barriers.", "The groups are judged by their atoms' distances, and leave out bonds to metals.", "A label such as N1 counts that element's sites, in the structure's order.", "The formation energy is relative to N₂ molecules, H₂ molecules, fcc Cu, graphite, O₂ molecules and solid I₂.", "Our list of phases has no other structure of this formula, so none was compared.", "r²SCAN binds monovalent Cu in oxides too weakly against divalent Cu and the metal, by about 0.1 eV for each Cu atom in our test against measurement. So it makes Cu₂O unstable against CuO and Cu, though the real one is stable. r²SCAN binds monovalent Cu in halides too weakly against divalent Cu and the metal, by 0.3 to 0.5 eV for each Cu atom in our tests against measurement. So it makes the real CuCl, CuBr and CuI unstable, and halides with less Cu too stable.", "r²SCAN+rVV10 puts Cu's and Ag's filled d levels too high, so such a compound's gap is typically 0.6 to 1.1 eV too narrow, and can close."], "caution": "Some of these results are doubtful; see the notes after them.", "structure": {"cell": {"a": 8.25, "b": 9.249, "c": 10.67, "alpha": 74.5, "beta": 74.32, "gamma": 64.46}, "sites": [["N", "2i", 0.1604, 0.2122, 0.2582], ["N", "2i", 0.26, 0.0373, 0.9803], ["H", "2i", 0.0196, 0.4796, 0.8461], ["H", "2i", 0.0339, 0.2363, 0.7781], ["H", "2i", 0.1251, 0.7311, 0.398], ["H", "2i", 0.1733, 0.9656, 0.8474], ["H", "2i", 0.2363, 0.8214, 0.9928], ["H", "2i", 0.2963, 0.4555, 0.5121], ["H", "2i", 0.3169, 0.4737, 0.0384], ["H", "2i", 0.3099, 0.2117, 0.4455], ["H", "2i", 0.407, 0.8587, 0.8612], ["H", "2i", 0.4266, 0.1178, 0.7191], ["H", "2i", 0.4673, 0.5276, 0.8054], ["H", "2i", 0.4782, 0.6493, 0.3499], ["Cu", "2i", 0.0757, 0.0603, 0.3934], ["C", "2i", 0.0434, 0.6427, 0.2689], ["C", "2i", 0.0525, 0.5076, 0.23], ["C", "2i", 0.1329, 0.6244, 0.369], ["C", "2i", 0.1528, 0.3523, 0.2925], ["C", "2i", 0.1962, 0.0437, 0.1116], ["C", "2i", 0.2088, 0.1897, 0.1364], ["C", "2i", 0.2295, 0.4699, 0.4324], ["C", "2i", 0.2379, 0.3333, 0.3958], ["C", "2i", 0.2695, 0.9141, 0.9159], ["C", "2i", 0.2862, 0.2644, 0.0111], ["C", "2i", 0.3187, 0.1649, 0.9191], ["C", "2i", 0.3401, 0.3962, 0.9698], ["C", "2i", 0.4017, 0.1943, 0.7893], ["C", "2i", 0.4244, 0.426, 0.8395], ["C", "2i", 0.4542, 0.3266, 0.7509], ["O", "2i", 0.1377, 0.9497, 0.1955], ["I", "2i", 0.2711, 0.8659, 0.564]], "relaxed_in": "r²SCAN+rVV10", "before_relaxation": {"source": "a measured one from the Crystallography Open Database", "space_group": "P-1", "cell": {"a": 8.569, "b": 9.349, "c": 10.699, "alpha": 74.78, "beta": 75.06, "gamma": 63.91}, "sites": [["N", "2i", 0.1504, 0.213, 0.2535], ["N", "2i", 0.2641, 0.0359, 0.9745], ["H", "2i", 0.0299, 0.4789, 0.8235], ["H", "2i", 0.0375, 0.2575, 0.7584], ["H", "2i", 0.1324, 0.7072, 0.3919], ["H", "2i", 0.2019, 0.962, 0.8425], ["H", "2i", 0.245, 0.8324, 0.9698], ["H", "2i", 0.3078, 0.4485, 0.4822], ["H", "2i", 0.3083, 0.4594, 0.035], ["H", "2i", 0.3132, 0.2252, 0.4203], ["H", "2i", 0.3978, 0.8628, 0.865], ["H", "2i", 0.4292, 0.1278, 0.7307], ["H", "2i", 0.448, 0.5124, 0.8209], ["H", "2i", 0.4894, 0.6543, 0.3269], ["Cu", "2i", 0.0645, 0.061, 0.3905], ["C", "2i", 0.0344, 0.6387, 0.2765], ["C", "2i", 0.0392, 0.5063, 0.2368], ["C", "2i", 0.1352, 0.6179, 0.3671], ["C", "2i", 0.1482, 0.352, 0.2885], ["C", "2i", 0.1942, 0.0417, 0.1043], ["C", "2i", 0.2039, 0.1881, 0.1339], ["C", "2i", 0.2403, 0.4632, 0.4207], ["C", "2i", 0.2451, 0.3292, 0.3826], ["C", "2i", 0.2784, 0.9128, 0.9072], ["C", "2i", 0.2841, 0.2619, 0.0107], ["C", "2i", 0.3216, 0.1625, 0.9186], ["C", "2i", 0.332, 0.3936, 0.9748], ["C", "2i", 0.4054, 0.193, 0.7913], ["C", "2i", 0.4162, 0.4245, 0.8469], ["C", "2i", 0.4528, 0.3241, 0.7576], ["O", "2i", 0.1335, 0.9511, 0.1831], ["I", "2i", 0.2689, 0.8692, 0.5569]]}}, "values": {"formation_energy_eV_per_atom": -0.062, "energy_above_hull_meV_per_atom": 209, "cohesive_energy_eV_per_atom": 5.12, "band_gap_eV": 0.54, "gap_is_direct": false, "least_direct_gap_eV": 0.56, "density_g_per_cm3": 2.03, "volume_Å3_per_atom": 10.88, "magnetic_order": "none", "formation_energy_with_spin_orbit_eV_per_atom": -0.061, "band_gap_with_spin_orbit_eV": 0.52, "least_direct_gap_with_spin_orbit_eV": 0.54, "covalent_groups_of_non_metals_per_formula_unit": {"C15H12N2O": 1}, "dimensions_of_bonding": 0, "is_polar": false, "nearest_neighbours_Å": {"H–C": 1.08, "C–O": 1.23, "N–C": 1.3, "C–C": 1.38, "N–Cu": 1.94, "Cu–I": 2.55}, "neighbours": {"N1": "2 C at 1.30 and 1.41 Å (121° apart) and 1 Cu at 1.94 Å", "N2": "3 C (1 at 1.36, 1 at 1.40 and 1 at 1.45 Å)", "H1, H2, H3, H4, H5, H6, H7, H8, H9, H10, H11 and H12": "1 C at 1.08 to 1.09 Å", "Cu": "1 N at 1.94 Å, 1 O at 2.43 Å, 1 Cu at 2.51 Å and 2 I at 2.55 and 2.58 Å [CuNOI₂, with angles of 78 to 121°]", "C1, C2, C3, C7, C8, C12, C13, C14 and C15": "1 H at 1.08 to 1.09 Å and 2 C at 1.38 to 1.40 Å (C–C–C 117 to 122°)", "C4, C6 and C11": "2 C at 1.38 to 1.49 Å and 1 N at 1.30 to 1.41 Å", "C5": "1 O at 1.23 Å, 1 N at 1.36 Å and 1 C at 1.49 Å", "C9": "3 H at 1.09 Å and 1 N at 1.45 Å", "C10": "3 C (1 at 1.40, 1 at 1.42 and 1 at 1.45 Å)", "O": "1 C at 1.23 Å and 1 Cu at 2.43 Å (C–O–Cu 101°)", "I": "2 Cu at 2.55 and 2.58 Å (59° apart)"}, "shortest_distances_of_other_pairs_Å": {"Cu–C": 2.81}, "lowest_mixture_of_other_formulas": [{"formula": "C", "share_of_atoms": 0.445}, {"formula": "NH3·H2O", "space_group": "Pbca", "share_of_atoms": 0.219, "formation_energy_eV_per_atom": -0.675}, {"formula": "NH4I", "space_group": "P4/nmm", "share_of_atoms": 0.188, "formation_energy_eV_per_atom": -0.499, "structure_is_from": "the Materials Project"}, {"formula": "CH4", "space_group": "I-43m", "share_of_atoms": 0.117, "formation_energy_eV_per_atom": -0.258, "structure_is_from": "the Materials Project"}, {"formula": "Cu", "share_of_atoms": 0.031}], "energy_above_that_mixture_meV_per_atom": 209}, "measured": ["Measured at 100 K: a = 8.569 Å, b = 9.349 Å, c = 10.699 Å, α = 74.78°, β = 75.06° and γ = 63.91° (Smirnov et al., New Journal of Chemistry, 2019; COD 7057912). The relaxed volume is 4.9% smaller. In the measured cell, the relaxed fractional coordinates put every atom but H within 0.15 Å of its measured place, and every H within 0.33 Å. A measured place of H is often rough, above all where it was found with X-rays, which hardly see H and put it too near the atom that it is bonded to."], "notes_on_the_results": {"notes": ["DFT reaches this structure both by itself and after a learned potential has taken the relaxation's first steps. No distortion of lower symmetry was looked for, except any that an order of spins or orbitals brings, so the crystal may be unstable against one.", "With a gap as narrow as this crystal's, r²SCAN+rVV10 can put the wrong valley lowest, as it does in Ge.", "Through its 1 N, 1 O and 2 I, Cu shares an edge with 1 Cu. That count leaves out C.", "The strongest bonds, judged by their lengths, form separate Cu₂C₃₀O₂N₄H₂₄I₂ groups, and the shortest contact between those is H–H at 2.26 Å. Between atoms other than H it is C–O at 3.09 Å.", "No moments survive from a start with parallel spins.", "The band gap is indirect, from the zone-boundary point k = (0, 0.5, 0.5) to a point near k = (0.09, 0.1, −0.26). The least direct gap lies at a point near k = (0.01, 0.06, −0.34). Here k is in the reciprocal axes of the conventional cell."]}, "run_times": {"relaxation_and_ground_state": ["The learned potential PET-MAD, first guess at the structure, which DFT may not use (64 atoms): 30 s on 4 vCPUs (Intel Xeon).", "r²SCAN+rVV10 single point, 5 runs (64 atoms): from 9 s (18 k-points) to 52 s (96 k-points) on 16 vCPUs, summing to 2.6 min.", "r²SCAN+rVV10 relaxation, 4 runs (64 atoms): from 20 s (36 k-points, 2 steps) to 69 s (36 k-points, 15 steps) on 16 vCPUs, summing to 2.9 min.", "r²SCAN+rVV10 single point with band energies, 3 runs (64 atoms, 48 k-points): from 16 s (bands at 15 k-points) to 96 s (bands at 132 k-points) on 16 vCPUs, summing to 2.4 min.", "r²SCAN+rVV10+SOC single point with band energies (64 atoms, 18 k-points, bands at 15 k-points): 53 s on 16 vCPUs (Intel Xeon).", "Together these used 2.4 vCPU-hours."]}}